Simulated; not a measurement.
{"formula": "Mg2MnPd5", "space_group": "Pbam", "property": "magnetic ground state among collinear orders", "method": {"name": "r²SCAN", "program": "dft", "known_error": "On metals of V to Ni other than oxides and halides in our tests, it told rightly whether a magnet has a net moment or is an antiferromagnet in 82 of 96, made strong magnets' net moments 14% too large on average, and gave moments to 13 of 22 that have no magnetic order. Its competing phases and elements may have used any of our builds. Put on one zero, their energies agreed within 0.13 meV per atom in nine of ten, but about one magnetic run in fifty ended in another state."}, "notes": ["The moments are spins alone, and a site's is that within a sphere whose radius is about 0.4 of its atom's shortest bond.", "A label such as Pd1 counts that element's sites, in the structure's order.", "Plain r²SCAN's moments in the antiferromagnetic metals that we tested were about right where the measured ones are large, but 1 to 2 μB too high where those are about 2 μB or less. Plain r²SCAN also gives moments, small or large, to many metals that have no magnetic order."], "caution": "Some of these results are doubtful; see the notes after them.", "values": {"magnetic_order": "antiferromagnetic", "kind_of_order_is_decided_in_this_method": true, "net_moment_μB_per_formula_unit": 0.0, "site_moments_μB": {"Mn": [4.12, -4.12], "Pd1": [0.1, -0.1], "Pd2": [0.1, -0.1], "Pd3": [0.05, -0.05]}, "list_of_orders": [{"order": "the ground state's order (spins opposed in none of the Mn–Mn pairs at 4.20 Å, none at 5.45 Å and all at 5.98 Å)", "energy_meV_per_magnetic_atom": -25}, {"order": "spins opposed in none of the Mn–Mn pairs at 4.20 Å, none at 5.45 Å and half at 5.98 Å", "energy_meV_per_magnetic_atom": -11.1}, {"order": "spins opposed in all of the Mn–Mn pairs at 4.20 Å, all at 5.45 Å and half at 5.98 Å", "energy_meV_per_magnetic_atom": -7.8}, {"order": "spins opposed in all of the Mn–Mn pairs at 4.20 Å, none at 5.45 Å and all at 5.98 Å", "energy_meV_per_magnetic_atom": -7.5}, {"order": "parallel spins", "energy_meV_per_magnetic_atom": 0}]}, "structure": {"cell": {"a": 5.446, "b": 10.67, "c": 4.194}, "sites": [["Mg", "4g", 0.1744, 0.3628, 0], ["Mn", "2b", 0, 0, 0.5], ["Pd", "2d", 0, 0.5, 0.5], ["Pd", "4g", 0.1846, 0.1108, 0], ["Pd", "4h", 0.0895, 0.7576, 0.5]], "relaxed_in": "r²SCAN", "starting_structure": "a calculated one from the Alexandria database"}, "ground_state": {"method": "r²SCAN", "program": "dft", "energy_above_hull_meV_per_atom": 8}, "notes_on_the_results": {"notes": ["By their coarse meshes of k-points, the list's energies can be several meV off.", "Spins are parallel out to 5.45 Å, and opposed in all of the Mn–Mn pairs at 5.99 Å and in none at 6.87 Å. The spins form alternating (010) layers, 5.3 Å apart.", "This is the lowest state found from eight collinear starts. The list's distances and energies, per Mn, are from rougher runs with fewer k-points, on the structure relaxed from parallel spins. With the two compared states relaxed and with the full k-points, this state lies 18.8 meV per Mn below parallel spins. The list leaves out further states, from −3.4 up."]}}